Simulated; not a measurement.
{"formula": "AgGa2Al", "space_group": "R3m", "property": "electric field gradients and quadrupole couplings", "method": {"name": "r²SCAN", "program": "dft", "known_error": "In our tests on 74 crystals, 83 quadrupole couplings of various elements lay typically 10% from the measured ones, and within 25% four times in five, though small ones can be far off."}, "notes": ["The gradients are for atoms at rest. Vzz is the tensor's principal value of largest size. A coupling is the size of eQVzz/h, for the isotope's tabulated quadrupole moment Q (Stone, IAEA, INDC(NDS)-0833, 2021). A site's number counts its element's sites in the structure's order."], "caution": "Some of these results are doubtful; see the notes after them.", "structure": {"cell": {"a": 3.009, "c": 25.9}, "sites": [["Ag", "3a", 0, 0, 0], ["Ga", "3a", 0, 0, 0.2481], ["Ga", "3a", 0, 0, 0.4177], ["Al", "3a", 0, 0, 0.8331]], "relaxed_in": "r²SCAN", "starting_structure": "a calculated one from the Alexandria database"}, "values": {"sites": {"Ag": {"Vzz_1e21_V_per_m2": 0.35, "asymmetry": 0.0}, "Ga1": {"Vzz_1e21_V_per_m2": -5.7, "asymmetry": 0.0, "isotope": "69Ga", "quadrupole_coupling_size_MHz": 23.5, "highest_NQR_line_MHz": 11.8}, "Ga2": {"Vzz_1e21_V_per_m2": -5.16, "asymmetry": 0.0, "isotope": "69Ga", "quadrupole_coupling_size_MHz": 21.3, "highest_NQR_line_MHz": 10.7}, "Al": {"Vzz_1e21_V_per_m2": -0.84, "asymmetry": 0.0, "Vzz_axis": "along c", "isotope": "27Al", "quadrupole_coupling_size_MHz": 2.96, "highest_NQR_line_MHz": 0.889}}}, "ground_state": {"method": "r²SCAN", "program": "dft", "energy_above_hull_meV_per_atom": 92, "magnetic_order": "none"}, "notes_on_the_results": {"notes": ["By Löwdin's projections, Al's p orbital along the axis of Vzz holds 0.65 electrons, and the two across it 0.62 each on average. These counts move charge from anions to cations, so they compare only between sites with like neighbours, and to about 0.03 electron. In our tests an imbalance of under 0.2 electron followed the gradient poorly.", "At Ag, Ga1 and Ga2, a coarser mesh of k-points may change the gradient by up to a quarter, or by 0.04 × 10²¹ V/m² where it is small."]}, "run_times": {"this_property": ["r²SCAN single point with electric field gradients (4 atoms, 16,000 k-points): 21 s on 16 vCPUs (AMD EPYC).", "r²SCAN single point with electric field gradients (4 atoms, 6,272 k-points): 32 s on 4 vCPUs (AMD EPYC).", "r²SCAN single point (4 atoms, 3,456 k-points): 25 s on 4 vCPUs (AMD EPYC).", "Together these used 9.4 vCPU-minutes."]}}